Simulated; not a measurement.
{"formula": "Ba6AsP3", "space_group": "R3", "property": "phonon spectrum", "method": {"name": "harmonic phonons by finite displacements in r²SCAN+rVV10", "program": "The DFT code for the forces and phonopy 4.13 for the interpolation, with our own scripts for the force constants and sums", "known_error": "In our tests of r²SCAN on insulators without moments, the highest optical frequency at Γ, without any longitudinal shift, was typically 1.3% from the measured one (91 crystals) and the entropy at 298 K 1.2% (62), with nine in ten within about 6 and 4%, but one soft polar mode was 30% too low."}, "notes": ["The force constants are from frozen waves at 4 distinct wavevectors, on a superlattice that is at least 16 Å across.", "The LO–TO splitting is from Born charges and ε∞ found by perturbation theory with r²SCAN.", "The optical frequencies at Γ are without the shift of the longitudinal modes.", "The sums over the modes are given whether or not the crystal survives to each temperature, and leave out anharmonicity and thermal expansion.", "An instability between the calculated wavevectors could be missed, as could a weak one to a uniform strain.", "The Debye temperature is that of a Debye spectrum with the same mean frequency, and can lie far from the usual one, which rests on the sound waves.", "The dispersion's lines are in the reciprocal axes of the conventional cell, and run from Γ up to the wave that doubles the primitive cell. A point with * is interpolated, which is least sure for the lowest branches, and can make a real mode imaginary. At ζ = 0 the longitudinal modes have their shift for that direction.", "Wavevectors q are in the reciprocal axes of the conventional cell."], "caution": "The crystal's structure or ground state is in some doubt; see the notes after the results.", "values": {"has_imaginary_modes": false, "highest_frequency_cm-1": 243, "optical_frequencies_at_gamma_cm-1": [53, 53, 60, 65, 70, 70, 79, 79, 82, 88, 88, 93, 93, 108, 114, 119, 131, 131, 160, 169, 180, 180, 189, 189, 204, 211, 211], "highest_longitudinal_frequency_at_gamma_cm-1": 243, "frequencies_at_zone_boundary_cm-1": {"q = (1/2, 0, 1/2)": [13, 20, 42, 43, 46, 47, 65, 66, 71, 73, 77, 78, 86, 86, 91, 93, 107, 110, 119, 132, 138, 164, 175, 177, 184, 194, 195, 208, 218, 236], "q = (0, 1/2, 1)": [21, 30, 39, 41, 46, 50, 52, 63, 68, 70, 78, 80, 81, 82, 90, 96, 109, 115, 120, 132, 138, 168, 173, 178, 180, 184, 202, 212, 220, 226], "q = (0, 0, 3/2)": [31, 36, 36, 36, 38, 38, 72, 72, 73, 73, 76, 80, 91, 91, 93, 93, 104, 105, 124, 131, 131, 161, 183, 183, 195, 195, 204, 205, 205, 226]}, "dispersion_cm-1": {"(ζ, 0, 0)": {"ζ = 0": [0, 0, 0, 53, 53, 60, 65, 69, 70, 79, 79, 82, 88, 88, 93, 93, 108, 114, 119, 131, 137, 160, 169, 180, 184, 189, 204, 207, 211, 243], "ζ = 3/4*": [20, 26, 30, 41, 45, 56, 63, 67, 73, 74, 78, 79, 85, 87, 89, 101, 105, 106, 122, 132, 135, 164, 177, 180, 184, 194, 203, 208, 215, 227], "ζ = 3/2": [21, 30, 39, 41, 46, 50, 52, 63, 68, 70, 78, 80, 81, 82, 90, 96, 109, 115, 120, 132, 138, 168, 173, 178, 180, 184, 202, 212, 220, 226]}, "(ζ, ζ, 0)": {"ζ = 0": [0, 0, 0, 53, 53, 60, 65, 69, 70, 79, 79, 82, 88, 88, 93, 93, 108, 114, 119, 131, 137, 160, 169, 180, 184, 189, 204, 207, 211, 243], "ζ = 1/3*": [15, 22, 33, 37, 47, 53, 57, 66, 67, 74, 76, 81, 83, 86, 96, 99, 102, 109, 117, 136, 137, 166, 176, 178, 181, 183, 201, 213, 218, 231], "ζ = 1/2": [21, 30, 39, 41, 46, 50, 52, 63, 68, 70, 78, 80, 81, 82, 90, 96, 109, 115, 120, 132, 138, 168, 173, 178, 180, 184, 202, 212, 220, 226]}, "(0, 0, ζ)": {"ζ = 0": [0, 0, 0, 53, 53, 62, 66, 69, 69, 79, 79, 82, 88, 88, 93, 93, 108, 117, 122, 131, 131, 167, 180, 180, 189, 189, 200, 211, 211, 228], "ζ = 3/4*": [18, 18, 30, 50, 52, 52, 61, 67, 68, 77, 78, 88, 91, 92, 92, 94, 102, 111, 124, 130, 132, 164, 181, 182, 188, 195, 202, 206, 211, 227], "ζ = 3/2": [31, 36, 36, 36, 38, 38, 72, 72, 73, 73, 76, 80, 91, 91, 93, 93, 104, 105, 124, 131, 131, 161, 183, 183, 195, 195, 204, 205, 205, 226]}}, "density_of_states": {"bin_width_cm-1": 20, "percent_of_modes": [3, 8, 11, 17, 13, 10, 8, 0, 9, 9, 8, 3, 0]}, "mean_frequency_cm-1": 112, "mean_frequency_by_element_cm-1": {"Ba": 77, "As": 111, "P": 182}, "debye_temperature_of_the_mean_frequency_K": 215, "widest_gap_cm-1": 22, "branch_groups": [{"branches": 21, "range_cm-1": [0, 138], "kinetic_energy_percent": {"Ba": 82, "As": 14}}, {"branches": 9, "range_cm-1": [160, 243], "kinetic_energy_percent": {"P": 90}}], "zero_point_energy_meV_per_atom": 20.8, "vibrational_free_energy_meV_per_atom": {"50 K": 19, "100 K": 11, "200 K": -19, "298 K": -61, "600 K": -232, "1000 K": -520}, "vibrational_entropy_J_per_K_mol_atoms": {"50 K": 9.4, "100 K": 20.7, "200 K": 35.8, "298 K": 45.3, "600 K": 62.5, "1000 K": 75.2}, "isochoric_heat_capacity_J_per_K_mol_atoms": {"50 K": 12.6, "100 K": 19.6, "200 K": 23.3, "298 K": 24.2, "600 K": 24.7, "1000 K": 24.9}, "isochoric_specific_heat_at_298_K_J_per_g_K": 0.244, "mean_on_site_force_constant_N_per_m": {"Ba": 60, "As": 61, "P": 64}, "rms_displacement_along_one_axis_at_298_K_Å": {"Ba": 0.158, "As": 0.157, "P": 0.148}, "rms_displacement_along_one_axis_at_0_K_Å": {"Ba": 0.046, "As": 0.052, "P": 0.061}, "rms_displacement_by_axis_at_298_K_Å": {"Ba": {"c": 0.166, "perpendicular to c": 0.154}, "As": {"c": 0.167, "perpendicular to c": 0.152}, "P": {"c": 0.157, "perpendicular to c": 0.143}}}, "structure": {"cell": {"a": 8.194, "c": 21.343}, "sites": [["Ba", "9b", 0.0035, 0.7058, 0], ["Ba", "9b", 0.0102, 0.2955, 0.5011], ["As", "3a", 0, 0, 0.1093], ["P", "3a", 0, 0, 0.396], ["P", "3a", 0, 0, 0.6068], ["P", "3a", 0, 0, 0.8975]], "relaxed_in": "r²SCAN+rVV10", "starting_structure": "a calculated one from the Alexandria database"}, "ground_state": {"method": "r²SCAN+rVV10", "program": "dft", "energy_above_hull_meV_per_atom": 70, "magnetic_order": "none"}, "notes_on_the_results": {"notes": ["The zone's boundary is listed only where a wave doubles the cell. The softest mode there has 86% of its kinetic energy on Ba. Ba moves furthest.", "The remaining notes are on the crystal's structure and ground state.", "At its size, the gap in r²SCAN+rVV10 is typically 20 to 40% too narrow, by our tests, and can be under half the real one."]}, "run_times": {"this_property": ["r²SCAN+rVV10 single point (10 atoms, 4×4×4 k-mesh): 18 s on 4 vCPUs (AMD EPYC).", "r²SCAN+rVV10 single point, 92 runs: from 8 s (10 atoms, 4×4×4 k-mesh) to 25 s (20 atoms, 32 k-points) on 16 vCPUs, summing to 28 min.", "r²SCAN DFPT permittivity and Born charges with their ground state (10 atoms, 4×4×4 k-mesh, further k-points of its own for the field's response): 38 s on 16 vCPUs (AMD EPYC).", "phonopy, phonon spectrum and thermal properties from given force constants (10 atoms): 3 s on 4 vCPUs (AMD EPYC).", "phonopy, phonon density of states from given force constants (10 atoms): 2 s on 4 vCPUs (AMD EPYC).", "phonopy, phonon dispersion from given force constants (10 atoms): 2 s on 4 vCPUs (AMD EPYC).", "Together these used 7.7 vCPU-hours."]}}